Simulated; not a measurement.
{"formula": "NbBO4", "space_group": "I4_1/amd", "property": "surface energy and band edges", "of": {"face": "(1 0 1)", "termination": "BO, with O at 0.42 Å beneath it as cut"}, "method": {"name": "r²SCAN on a slab, with HSE06 for the band edges that are marked so", "program": "dft", "known_error": "In our tests on ten faces, ionisation energies were on average 0.4 eV off in HSE06 and 0.8 in r²SCAN, and up to 1.1 and 1.7 too low (MgO), and seven faces' affinities 0.3 and 0.4 eV off on average, and up to 0.9 and 1.2; the surface energy is untested."}, "notes": ["The band edges are the crystal's own, and leave out the face's states in the gap.", "The cut breaks 7.7 B–O (1.47 Å) and 7.7 Nb–O (2.10 Å) bonds per nm², for the two new faces together.", "The slab is bare and stoichiometric. A learned potential (PET-OMat) chose its cut and starting positions, from which r²SCAN relaxed it, with its middle held. A reconstruction may have been missed.", "The remaining notes are on the crystal's structure and ground state.", "In a wide-gap oxide of Ti, V, Nb, Ta, Mo or W, the gap in r²SCAN is typically 0 to 15% below the measured edge of absorption, by our tests."], "structure": {"origin_choice": 2, "cell": {"a": 6.238, "c": 5.474}, "sites": [["Nb", "4a", 0, 0.75, 0.125], ["B", "4b", 0, 0.25, 0.375], ["O", "16h", 0, 0.0719, 0.2]], "relaxed_in": "r²SCAN", "starting_structure": "a measured one from the Crystallography Open Database", "slab": {"atoms": 60, "thickness_A": 20.6, "surface_cell": {"a": 5.19, "b": 5.19, "gamma": 106.1}}}, "values": {"surface_energy_J_per_m2": 0.91, "ionisation_energy_eV": 7.31, "electron_affinity_eV": 4.2, "ionisation_energy_hse06_eV": 8.12, "electron_affinity_hse06_eV": 3.88, "gap_at_face_eV": 2.89, "empty_surface_states_below_conduction_bottom_eV": 0.23, "tensile_surface_stress_averaged_over_directions_N_per_m": 3.4, "outer_atoms_move_out_from_slab_middle_A": {"O": -0.01, "B": -0.36}}, "ground_state": {"method": "r²SCAN", "program": "dft", "energy_above_hull_meV_per_atom": 0, "magnetic_order": "none"}, "run_times": {"this_property": ["The learned potential PET-OMat, first guess at the structure, which DFT may not use (12 atoms): 9 s on 4 vCPUs (Intel Xeon).", "The learned potential PET-OMat, screening and relaxations of candidate slabs, 3 runs (at most 128 atoms): from 86 s (1 face) to 5.7 min (13 faces) on 16 vCPUs, summing to 10 min.", "r²SCAN relaxation in a fixed cell (36 atoms, 16 k-points, cell with vacuum, 6 steps): 34 s on 4 vCPUs (Intel Xeon 6975P-C).", "r²SCAN relaxation in a fixed cell, 5 runs (cell with vacuum): from 15 s (36 atoms, 16 k-points, 5 steps) to 32 s (96 atoms, 8 k-points, 6 steps) on 16 vCPUs (AMD EPYC), summing to 1.8 min.", "r²SCAN single point, 7 runs: from 5 s (12 atoms, 96 k-points) to 19 s (36 atoms, 9 k-points, cell with vacuum) on 4 vCPUs, summing to 97 s.", "r²SCAN single point, 5 runs (cell with vacuum): from 12 s (60 atoms, 6 k-points) to 27 s (96 atoms, 12 k-points) on 16 vCPUs (AMD EPYC), summing to 86 s.", "r²SCAN single point with band energies, 3 runs (cell with vacuum): from 26 s (60 atoms, 16 k-points, bands at 24 k-points) to 55 s (96 atoms, 12 k-points, bands at 22 k-points) on 16 vCPUs (AMD EPYC), summing to 1.9 min.", "r²SCAN single point with band energies, 2 runs (12 atoms, bands at 1 k-point): 5 s (45 k-points) and 6 s (4×4×4 k-mesh) on 4 vCPUs (AMD EPYC).", "HSE06 single point with band energies (12 atoms, 45 k-points, bands at 2 k-points): 6 s on 16 vCPUs (AMD EPYC).", "HSE06 single point, 3 runs (cell with vacuum): from 85 s (36 atoms, 9 k-points) to 8.9 min (60 atoms, 6 k-points) on 16 vCPUs (AMD EPYC), summing to 12 min.", "Together these used 7.4 vCPU-hours.", "These runs were for 3 cuts of its faces together."]}}